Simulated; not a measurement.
{"formula": "CuCoS2", "space_group": "R-3m", "property": "elastic stiffness", "method": {"name": "r²SCAN, from the stresses under strains of about 1% with the atoms relaxed, at 0 K", "program": "dft", "known_error": "In our tests of r²SCAN on semiconductors and insulators without moments, the bulk modulus was typically 6% from the measured one (167 crystals), and the shear modulus 4%, mostly too high (57)."}, "notes": ["The constants are the independent ones, in Voigt's notation, with x along a and y in the plane of a and b.", "The first three moduli are a polycrystal's, as Hill's means of Reuss's and Voigt's bounds, and they give the sound speeds and the Debye temperature. The hydrostatic bulk modulus is a single crystal's, in the limit of zero pressure. The minimum conductivity is Cahill's estimate of what vibrations alone would carry in the same solid fully disordered, at high temperature, and isn't the crystal's.", "An elastically stable crystal can still have unstable vibrations.", "The remaining notes are on the crystal's structure and ground state.", "r²SCAN puts Cu's and Ag's filled d levels too high, so such a compound's gap is typically 0.6 to 1.1 eV too narrow, and can close."], "caution": "Some of these results are doubtful; see the notes after them.", "structure": {"cell": {"a": 3.357, "c": 19.747}, "sites": [["Cu", "3a", 0, 0, 0], ["Co", "3b", 0, 0, 0.5], ["S", "6c", 0, 0, 0.1083]], "relaxed_in": "r²SCAN", "starting_structure": "a calculated one from the Alexandria database"}, "values": {"bulk_modulus_GPa": 109, "shear_modulus_GPa": 38.2, "young_modulus_GPa": 103, "poisson_ratio": 0.34, "elastically_stable": true, "elastic_constants_GPa": {"C11": 168, "C12": 49.1, "C13": 65.4, "C33": 337, "C44": 13.6, "C14": -0.2}, "density_g_per_cm3": 4.82, "hydrostatic_bulk_modulus_GPa": 103, "bulk_modulus_bounds_GPa": [103, 115], "shear_modulus_bounds_GPa": [26.1, 50.2], "universal_anisotropy_index": 4.7, "bulk_over_shear_modulus": 2.85, "young_moduli_along_x_y_z_GPa": [147, 147, 298], "linear_compressibilities_along_x_y_z_per_TPa": [4.2, 4.2, 1.34], "longitudinal_sound_speed_km_per_s": 5.75, "transverse_sound_speed_km_per_s": 2.81, "mean_sound_speed_km_per_s": 3.16, "debye_temperature_K": 373, "minimum_lattice_thermal_conductivity_W_per_m_K": 0.99}, "ground_state": {"method": "r²SCAN", "program": "dft", "energy_above_hull_meV_per_atom": 60, "magnetic_order": "none"}, "notes_on_the_results": {"notes": ["The crystal is so anisotropic that its polycrystal's shear modulus, and what follows from that, is only a rough guide."]}, "run_times": {"this_property": ["r²SCAN relaxation in a fixed cell for the elastic constants, 4 runs (4 atoms, 864 k-points, 3 steps): 8 to 10 s each on 16 vCPUs (AMD EPYC), summing to 35 s.", "r²SCAN relaxation in a fixed cell for the elastic constants (4 atoms, 864 k-points, 2 steps): 10 s on 4 vCPUs (AMD EPYC).", "Together these used 10 vCPU-minutes."]}}